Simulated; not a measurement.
{"formula": "Hf3Rh2Al3", "space_group": "P-62m", "property": "optical response and colour of a metal", "method": {"name": "r²SCAN", "program": "dft", "known_error": "In our tests on 21 metals, its reflectance near 633 nm missed the measured one by 4 percentage points in the median, but by 19 to 28 in copper, TiN and AuAl₂, and in an earlier test by 38 in VN."}, "notes": ["The spectrum is that of independent particles, without local fields or spin–orbit coupling. The free electrons' damping isn't calculated, but taken as 0.1 eV. The transitions between bands are smeared by 0.1 eV, and their lifetimes, which would smooth peaks and dips, are left out.", "A reflectance is a flat surface's at normal incidence, and the colour is that of its mirror reflection in daylight. They and ε are means over polarisations. The film is free-standing and has that mean ε, and the sunlight is AM1.5G. The sphere is far smaller than the wavelength, and a value for a range is a mean over photon energy.", "The lowest plasmon is taken as the first energy at which ε₁ rises through zero with an ε₂ under 2, or under 5 if that zero is sharp. The strongest peak of energy loss can lie far higher. Over 8 eV ε₁ often grazes zero, so the plasmon can be many eV wide, and another zero could have counted. Its energy hasn't been tested against measurement."], "values": {"unscreened_plasma_energy_of_free_electrons_eV": 3.91, "least_unscreened_plasma_energy_over_polarisations_eV": 2.95, "polarisation_of_plasmon_and_onset": "along c", "lowest_plasmon_eV": 16.71, "interband_onset_eV": null, "reflectance_percent": {"450 nm": 55, "550 nm": 59, "633 nm": 59, "650 nm": 59}, "permittivity_at_633_nm": {"ε1": -2.0, "ε2": 26}, "interband_ε2": {"0.5 eV": 49, "0.75 eV": 43, "1 eV": 45, "1.25 eV": 44, "1.5 eV": 33, "2 eV": 25, "3 eV": 14, "5 eV": 11}, "plasmonic_quality_−ε1/ε2_at_633_nm": 0.08, "colour_CIELAB": {"L*": 81, "a*": -1, "b*": 3, "C*": 4}, "sunlight_absorbed_by_an_opaque_piece_percent": 39, "daylight_through_a_10_nm_film_percent": 19, "width_of_hyperbolic_range_eV": 0.0, "absorption_of_a_small_sphere_in_water_um2_per_um3": {"400 to 700 nm": 14, "700 to 1350 nm": 4.1}, "mean_interband_ε2_from_800_to_2500_nm": 43}, "structure": {"cell": {"a": 7.121, "c": 3.27}, "sites": [["Hf", "3f", 0.4179, 0, 0], ["Rh", "2d", "1/3", "2/3", 0.5], ["Al", "3g", 0.7711, 0, 0.5]], "relaxed_in": "r²SCAN", "starting_structure": "a calculated one from the Alexandria database"}, "ground_state": {"method": "r²SCAN", "program": "dft", "energy_above_hull_meV_per_atom": 106, "magnetic_order": "none"}, "notes_on_the_results": {"notes": ["The free electrons' plasma energy is 3.91 eV (2.9 across c and 5.3 along c). The plasmon is given for light polarised along c, where the crystal conducts best. That polarisation's ε₁ first rises through zero at 1.79 eV, but with an ε₂ of 19 that is too damped to count as a plasmon. The lowest zero that is sharp, or has little loss, is the plasmon at 16.71 eV.", "For light polarised along c, the ε₂ of the transitions between bands is already over 1 at 0.3 eV, the lowest energy that is looked at, so no onset is given. A clear window, in which it stays under 1 just above the plasmon, is looked for only where the plasmon lies under 5 eV.", "At 633 nm, by axis, ε is −3.5 + 29i across c and 0.92 + 20i along c. Depending on the polarisation, it reflects 62% across c and 53% along c, a contrast of 8 points by the unrounded values.", "The absorption of a small sphere of it in water has no strong, clear peak between 0.5 and 5 eV, but rises to 50 μm² per μm³ by 5 eV. The sphere's plasmon needs ε₁ near −3.5 and a small ε₂.", "From 0.36 eV to 1.35 eV, ε₁ is negative for one polarisation and positive for another, and that is the widest of several such stretches. But to count as hyperbolic it has to be larger in size than ε₂ in both, and no such range is 0.05 eV wide. Within that stretch it comes nearest at 0.71 eV, where ε is 25 + 52i across c and −38 + 36i along c."]}, "run_times": {"this_property": ["r²SCAN single point with independent-particle optics (8 atoms, 468 k-points, 130 bands, k·p interpolation between the k-points): 2.5 min on 4 vCPUs (Intel Xeon)."]}}